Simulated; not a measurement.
{"formula": "AgNb(AsO4)2", "space_group": "P-3m1", "property": "effective masses", "method": {"name": "r²SCAN without spin–orbit coupling or phonons, as the bare bands' conductivity masses, averaged over each edge's carriers at 300 K", "program": "The DFT code and BoltzTraP2 26.3.1", "known_error": "We have no test on bands as narrow as its holes', whose masses depend strongly on the functional, and whose real carriers often hop as small polarons, while in our tests the electrons' masses of 12 semiconductors were 8% off HSE06's."}, "notes": ["A carrier's mass is the harmonic mean over directions.", "The distance to the next band is the least at one k-point, among the states within 0.1 eV of the edge.", "The remaining notes are on the crystal's structure and ground state.", "r²SCAN puts Cu's and Ag's filled d levels too high, so such a compound's gap is typically 0.8 to 1.5 eV too narrow, and can close."], "values": {"electron_mass_mₑ": 1.1, "electron_masses_by_direction_mₑ": {"in the ab plane": 0.77, "along c": 27}, "electron_density_of_states_mass_mₑ": 1.8, "effective_density_of_conduction_states_at_300_K_per_cm3": 5.8e+19, "conduction_bottom_at": "A", "distance_to_the_next_conduction_band_eV": 0.34, "hole_mass_mₑ": 4.7, "hole_masses_by_direction_mₑ": {"in the ab plane": 3.7, "along c": 11}, "hole_density_of_states_mass_mₑ": 10, "effective_density_of_valence_states_at_300_K_per_cm3": 8.1e+20, "valence_top_at": "L", "distance_to_the_next_valence_band_eV": 0.0}, "structure": {"cell": {"a": 5.413, "c": 6.581}, "sites": [["Ag", "1a", 0, 0, 0], ["Nb", "1b", 0, 0, 0.5], ["As", "2d", "1/3", "2/3", 0.2162], ["O", "2d", "1/3", "2/3", 0.9692], ["O", "6i", 0.1675, 0.8325, 0.3223]], "relaxed_in": "r²SCAN", "starting_structure": "a calculated one from the Alexandria database"}, "ground_state": {"method": "r²SCAN", "program": "dft", "energy_above_hull_meV_per_atom": 74, "magnetic_order": "none"}, "run_times": {"this_property": ["r²SCAN single point with band energies, 2 runs (12 atoms, 72 k-points): 12 s (bands at 55 k-points) and 15 s (bands at 81 k-points) on 4 vCPUs (AMD EPYC).", "r²SCAN single point with band energies, 3 runs (12 atoms, 72 k-points): from 11 s to 14 s (both of those: bands at 320 k-points) on 16 vCPUs (AMD EPYC), summing to 37 s.", "BoltzTraP2, band interpolation and Boltzmann transport (12 atoms, 9 bands, 383 irreducible k-points): 8 s on 4 vCPUs (AMD EPYC).", "Together these used 12 vCPU-minutes."]}}